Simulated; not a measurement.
{"formula": "YPt2Zn5", "space_group": "Immm", "property": "relaxed structure and formation energy", "method": {"name": "r²SCAN", "program": "our DFT code", "known_error": "On alloys and other crystals with few anions or none in our tests, it missed measured formation enthalpies by 0.05 eV per atom and volumes by 1.5% on average. Its competing phases and elements may have used any of our builds. Put on one zero, their energies agreed within 0.13 meV per atom in nine of ten, but about one magnetic run in fifty ended in another state."}, "notes": ["A learned potential took the relaxation's first steps, and DFT finished it. No distortion of lower symmetry was looked for, except any that an order of spins or orbitals brings, so the crystal may be unstable against one.", "The values with spin–orbit coupling rest on a further run, with no atom moved. All the others leave it out. In our tests on six compounds, our DFT code and VASP differed by 0.01 eV per atom on average in the coupling's effect on the formation energy.", "The hull is built from a list of measured and predicted phases of these elements, in the same method. Most of those were relaxed by a learned potential and then loosely by DFT, which in a few left the potential's cell as it was.", "In our tests the cohesive energies of 22 transition metals missed by 0.4 eV per atom on average, and a compound carries its elements' errors in proportion.", "The states at the Fermi level are averaged over about 0.1 eV.", "A label such as Zn1 counts that element's sites, in the structure's order.", "The formation energy is relative to hcp Y (ferromagnetic in r²SCAN, unlike the real metal; the moments lower that metal by about 40 meV per Y atom), fcc Pt and hcp Zn.", "Our list of phases has no other structure of this formula, so none was compared."], "values": {"formation_energy_eV_per_atom": -0.582, "energy_above_hull_meV_per_atom": 62, "cohesive_energy_eV_per_atom": 3.44, "band_gap_eV": 0.0, "states_at_fermi_level_per_eV_per_atom": 0.35, "unenhanced_sommerfeld_coefficient_mJ_per_K2_per_mol_of_atoms": 0.82, "density_g_per_cm3": 9.76, "volume_Å3_per_atom": 17.14, "magnetic_order": "none", "formation_energy_with_spin_orbit_eV_per_atom": -0.568, "band_gap_with_spin_orbit_eV": 0.0, "states_at_fermi_level_with_spin_orbit_per_eV_per_atom": 0.35, "dimensions_of_bonding": 3, "is_polar": false, "nearest_neighbours_Å": {"Pt–Zn": 2.52, "Y–Pt": 2.98}, "neighbours": {"Y": "4 Pt at 2.98 Å and 8 Zn at 3.31 Å", "Pt": "7 Zn (2 at 2.52, 1 at 2.54 and 4 at 2.62 Å) and 2 Y at 2.98 Å", "Zn1": "2 Pt at 2.54 Å and 8 Zn at 2.73 Å", "Zn2": "3 Pt (1 at 2.52 and 2 at 2.62 Å), 6 Zn at 2.73 to 2.97 Å and 2 Y at 3.31 Å"}, "shortest_distances_of_other_pairs_Å": {"Y–Y": 3.78, "Pt–Pt": 3.78}, "lowest_mixture_of_other_formulas": [{"formula": "YPt2Zn4", "space_group": "P4_2/mnm", "share_of_atoms": 0.792, "formation_energy_eV_per_atom": -0.72, "structure_is_from": "Alexandria"}, {"formula": "Y2Zn17", "space_group": "R-3m", "share_of_atoms": 0.113, "formation_energy_eV_per_atom": -0.283, "structure_is_from": "the Materials Project"}, {"formula": "PtZn3", "space_group": "I4/mmm", "share_of_atoms": 0.095, "formation_energy_eV_per_atom": -0.441, "structure_is_from": "the Materials Project"}], "energy_above_that_mixture_meV_per_atom": 62}, "structure": {"cell": {"a": 3.783, "b": 7.479, "c": 9.692}, "sites": [["Y", "2a", 0, 0, 0], ["Pt", "4j", 0.5, 0, 0.238], ["Zn", "2d", 0.5, 0, 0.5], ["Zn", "8l", 0, 0.1869, 0.3574]], "relaxed_in": "r²SCAN", "before_relaxation": {"source": "a calculated one from the Alexandria database", "space_group": "Immm", "cell": {"a": 3.742, "b": 7.702, "c": 9.813}, "sites": [["Y", "2a", 0, 0, 0], ["Pt", "4j", 0.5, 0, 0.2364], ["Zn", "2d", 0.5, 0, 0.5], ["Zn", "8l", 0, 0.1908, 0.3571]]}}, "notes_on_the_results": {"notes": ["No lower state came from starting with parallel spins."]}, "run_times": {"relaxation_and_ground_state": ["The learned potential PET-MAD, first guess at the structure, which DFT may not use (8 atoms): 10 s on 4 vCPUs (AMD EPYC).", "Our DFT code, r²SCAN single point, 5 runs (8 atoms): from 11 s (72 k-points, spin-polarised) to 20 s (640 k-points) on 4 vCPUs (AMD EPYC), summing to 74 s.", "Our DFT code, r²SCAN relaxation, 2 runs (8 atoms): 10 s (288 k-points, 6 steps) and 11 s (640 k-points, 5 steps) on 16 vCPUs.", "Our DFT code, r²SCAN single point with band energies (8 atoms, 384 k-points, bands at 286 k-points): 10 s on 16 vCPUs (AMD EPYC).", "Our DFT code, r²SCAN single point with density of states (8 atoms, 135 k-points, 1,080-point k-mesh for the density of states): 22 s on 4 vCPUs (AMD EPYC).", "Our DFT code, r²SCAN+SOC single point with density of states (8 atoms, 135 k-points, 1,080-point k-mesh for the density of states): 21 s on 16 vCPUs (AMD EPYC).", "Together these used 21 vCPU-minutes."]}}